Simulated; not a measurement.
{"formula": "NiVO4", "space_group": "Cm", "property": "magnetic ordering temperature, exchange couplings and magnons", "method": {"name": "r²SCAN+U (U = 2.4 eV on Ni and 1 eV on V) fit to collinear orders' energies, with a classical Monte Carlo", "program": "The DFT code and UppASD 6.0.2", "known_error": "On oxides and fluorides with a U it was mostly too low, and came within a quarter of the measured ordering temperature for 7 of 9 in our first test but only 1 of 11 in a second, where it gave 0.1 to 2 times the measured one, and it was far too high for a ferromagnetic iodide."}, "notes": ["The couplings are from the energies of collinear orders, with the relaxed crystal held. 22 runs were made, in cells of up to 48 atoms. The k-meshes have 48 to 96 points.", "The Curie–Weiss temperature is much rougher than an ordering temperature, and can have the wrong sign where couplings compete.", "A coupling's neighbours are the number of such pairs that an atom of its first site has, on average.", "With the same couplings, quantum spins S would have mean-field and Curie–Weiss temperatures (S + 1)/S times as large as these classical ones.", "With a U the couplings and magnons may still be too strong. Classical spins order too low, which can hide that in the temperature.", "An element's sites are numbered as they come in the structure.", "The remaining notes are on the crystal's structure and ground state.", "In our tests on oxides, the gap in r²SCAN with a U missed measured ones by 0.5 eV on average, and was about as often too wide as too narrow.", "r²SCAN+U can choose the wrong magnetic order, or give one to a crystal that really has none."], "structure": {"cell": {"a": 8.667, "b": 6.354, "c": 5.606, "beta": 129.81}, "sites": [["Ni", "2a", 0, 0, 0], ["Ni", "2a", 0.4834, 0, 0.73], ["V", "2a", 0.0346, 0, 0.5371], ["V", "2a", 0.5175, 0, 0.2851], ["O", "2a", 0.2924, 0, 0.7937], ["O", "2a", 0.3066, 0, 0.2967], ["O", "2a", 0.6581, 0, 0.1639], ["O", "2a", 0.684, 0, 0.6812], ["O", "4b", 0.4872, 0.3123, 0.7264], ["O", "4b", 0.4887, 0.3053, 0.2503]], "relaxed_in": "r²SCAN+U (U = 2.4 eV on Ni and 1 eV on V)", "starting_structure": "a calculated one from the Alexandria database"}, "values": {"curie_temperature_K": 266, "mean_field_temperature_K": 414, "curie_weiss_temperature_K": 414, "model_keeps_the_order": true, "magnon_bandwidth_meV": 408, "spin_wave_stiffness_meV_Å2": 447, "exchange_stiffness_pJ_per_m": 3.0, "mean_spins_with_what_they_induce_μB": {"Ni2": 1.0, "Ni1": 1.0}, "chief_couplings": [{"pair": "Ni2–Ni1", "distance_Å": 3.48, "neighbours": 2, "J_meV": 31.9}, {"pair": "Ni2–Ni1", "distance_Å": 3.51, "neighbours": 1, "J_meV": 21.9}, {"pair": "Ni2–Ni1", "distance_Å": 3.7, "neighbours": 1, "J_meV": 11.6}, {"pair": "Ni2–Ni1", "distance_Å": 5.26, "neighbours": 2, "J_meV": 1.4}, {"pair": "Ni2–Ni1", "distance_Å": 5.47, "neighbours": 1, "J_meV": 1.9}, {"pair": "Ni2–Ni2", "distance_Å": 5.37, "neighbours": 4, "J_meV": 0.49}, {"pair": "Ni2–Ni2", "distance_Å": 5.61, "neighbours": 2, "J_meV": 1.6}, {"pair": "Ni2–Ni2", "distance_Å": 6.35, "neighbours": 2, "J_meV": 2.9}, {"pair": "Ni2–Ni2", "distance_Å": 6.66, "neighbours": 2, "J_meV": 0.39}, {"pair": "Ni1–Ni1", "distance_Å": 5.37, "neighbours": 4, "J_meV": 0.25}, {"pair": "Ni1–Ni1", "distance_Å": 5.61, "neighbours": 2, "J_meV": -1.4}]}, "ground_state": {"method": "r²SCAN+U", "program": "dft", "energy_above_hull_meV_per_atom": 136, "magnetic_order": "ferromagnetic"}, "notes_on_the_results": {"notes": ["They are fitted to E = −Σ J e·e over pairs of unit vectors, so a positive J favours parallel spins. There are 16 couplings, out to 6.7 Å, which take in those of longer bonds. Of the couplings, 5 are too small to tell from none, and taken as none. The fit misses the energies by 0.40 meV per spin, where those energies span 100 meV per spin.", "All of one atom's couplings add up to: Ni2 +114, Ni1 +100 meV.", "In the model this order is stable against every small turn, so no spiral, canting or other order lies lower.", "The magnons are from linear spin-wave theory without anisotropy. Their stiffness is the geometric mean of three principal values that run from 250 to 800 meV Å².", "The remaining notes are on the crystal's structure and ground state.", "The crystal's relaxation began in space group I4_1md with 12 atoms in the primitive cell, and didn't keep that symmetry."]}, "run_times": {"this_property": ["r²SCAN+U single point, 22 runs (spin-polarised): from 20 s (24 atoms, 96 k-points) to 74 s (48 atoms, 48 k-points) on 16 vCPUs (AMD EPYC), summing to 17 min.", "UppASD, classical Heisenberg Monte Carlo temperature scan with the model's ground state and spin waves (4 spins and 30 couplings per cell, supercells of some thousands of spins): 28 s on 16 vCPUs (AMD EPYC).", "Together these used 4.7 vCPU-hours."]}}